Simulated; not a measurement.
{"film": "amorphous In–Ga oxide (In:Ga = 3:1)", "defect": "one added H", "method": "Plane-wave PAW DFT in VASP 6.6.1, with the potentials In_d, Ga_d_GW, Zn, O and H, at 450 eV, in a periodic amorphous cell of about 72 metal atoms, made self-consistent at the one k-point (¼, ¼, ¼). Each run begins with a rough one in PBEsol, which in a charged cell gives a BRMIX warning, as it starts from neutral atoms. Every run is a single point at a structure that r²SCAN relaxed in our DFT code, in a cell that a learned potential had quenched. A defect's structure is a minimum from a search about one site. It needn't be the lowest there, nor its charge the stable one. The cell has one defect for about 100 O, and a uniform background cancels any charge. Its O are matched to the perfect film's by the least movement, which also names any vacant site, and a distance from the defect is from the nearest of that site and its H. r²SCAN and LAK are meta-GGAs, and HSE06 is a screened hybrid. A quadrupole coupling, as NMR sees it, is C_Q = eQV_zz/h, where V_zz is the largest principal value in size of the electric field gradient at the nucleus, with the atoms at rest and no spin. η is that tensor's asymmetry, from 0 to 1, and near 1 the sign of C_Q means little. Q is 2.85783 for ²H, −25.58 for ¹⁷O, 772 for ¹¹⁵In, 107 for ⁷¹Ga and 122 for ⁶⁷Zn, in mb (Pyykkö, Mol. Phys. 116, 1328, 2018), the last good to 8%. The cores are frozen, so their polarisation is left out. The atoms described are any H, any hydroxyl's O, the nearest metal to any H on metal and, where electrons are trapped, the nearby metal or pair of metals whose spheres gain most s electrons in r²SCAN. Beside an H, those must also match the metals that hold the electrons in our DFT code. If that leaves no O or no metal, the most changed one is added, which is that within 4 Å whose 1s level the defect moves most, up or down. In, Ga and Zn count as bonded to O within 2.65, 2.35 and 2.5 Å, and to H within 2.45, 2.2 and 2.25, and H to O within 1.3.", "film's_making": "The film is modelled by 8 cubic, periodic and stoichiometric cells of 180 atoms, with no surface and no hydrogen of their own. A learned potential cooled each from a melt, at 10 K/ps from 1,900 to 700 K, at no pressure. r²SCAN relaxed the cells to zero pressure, though a cube keeps a shear stress of about 1 GPa, and aged them: it put a vacancy (neutral, and +2) or a proton at each O, or a hydride beside each metal atom, relaxed, undid that and relaxed again, and kept any form that was over 0.04 eV lower with no O–O or metal–metal bond. A wider search can still find lower ones. A sputtered or ALD film isn't made so, and its structure may differ.", "known_errors": "Against PySCF's r²SCAN with all electrons in 11 small molecules, the gradients at In, Ga and Zn were on average 10 to 12% too small with the usual potentials, and 2 to 4% with semicore ones, which free the next s and p shells. With either they were about 4% too small at O, and 3% too large at H. In four cells of amorphous InGaZnO₄, semicore potentials raised In's by 10%, Ga's by 9% and Zn's by 4%. No value here is corrected for that. In five defects' cells with the usual potentials, a cutoff of 600 eV or four k-points moved an element's in r²SCAN by under 1% on average. No larger cell was tried, and no second code has repeated a film.", "lab_check": "Against seven measured couplings of Zn, Ga and O in crystalline oxides and hydroxides, r²SCAN's median miss was 20%, which misses our bar of 15%, LAK's 20% and HSE06's 18%. r²SCAN's were 20 to 26% too small at three Ga, 43% at the one Zn, and up to 17% too large at three O. With semicore potentials, which we tried afterwards, its median miss was 18%. We found none at In or H, or in a film.", "series": "Quadrupole couplings: added H atoms in amorphous In–Ga oxide (In:Ga = 3:1)", "cell": {"name": "cell 6, site 169", "atoms_with_no_defect": "In54 Ga18 O108", "side_Å": 13.28, "film's_density_g/cm³": 6.51}, "charge": "+1", "hydrogen_is": "a hydroxyl", "atoms_within_4_Å_of_the_defect_or_described_below,_by_their_numbers_in_this_cell,_xyz_in_Å": "H 180: 0.00 0.00 0.00; O 169: 0.69 -0.58 -0.38; O 155: -1.24 0.61 1.40; In 1: 0.69 0.66 2.36; In 7: -0.60 -2.34 -1.09; O 161: -2.54 -1.07 -0.75; In 12: 1.08 0.19 -2.66; O 111: -0.71 1.35 -2.47; O 126: 1.30 2.29 1.25; In 15: 3.03 -0.97 -0.06; O 141: -0.69 -3.05 0.92; O 167: -0.45 -1.38 -3.01; In 10: -2.92 -0.82 1.42; O 134: 0.93 -1.30 3.00; In 40: -2.02 2.56 1.09; Ga 54: 0.83 -2.78 1.90; In 24: -2.41 0.16 -2.52; O 146: 1.88 2.11 -2.06; Ga 65: 2.45 2.58 -0.31; O 178: 2.83 -0.88 -2.12; O 176: 3.51 1.08 0.02; In 13: -0.01 3.23 -1.95; O 131: 2.38 -2.85 0.84; O 90: -1.46 3.59 -0.59; O 78: 1.21 -3.37 -1.61", "nuclei": [{"nucleus": "²H of atom 180", "is": "a hydroxyl's H", "neighbours_(and_how_many_O_each_metal_has)": "nearest O at 0.981 and 1.97 Å; its O has In at 2.29 Å (6 O), In at 2.40 Å (6 O), In at 2.44 Å (6 O)", "C_Q_MHz": {"r²SCAN": 0.25, "LAK": 0.25, "HSE06": 0.252}, "η": {"r²SCAN": 0.07, "LAK": 0.07, "HSE06": 0.07}}, {"nucleus": "¹⁷O of atom 169", "is": "a hydroxyl's O", "neighbours_(and_how_many_O_each_metal_has)": "In at 2.29 Å (6 O), In at 2.40 Å (6 O), In at 2.44 Å (6 O); H at 0.981 Å", "from_the_defect_Å": 0.98, "in_the_perfect_film": "In at 2.14 Å (5 O), In at 2.19 Å (6 O), In at 2.28 Å (6 O)", "moved_from_there_Å": 0.32, "in_the_perfect_film_in_r²SCAN": {"C_Q_MHz": -3.24, "η": 1.0}, "C_Q_MHz": {"r²SCAN": -5.56, "LAK": -5.81, "HSE06": -5.6}, "η": {"r²SCAN": 0.52, "LAK": 0.47, "HSE06": 0.54}}, {"nucleus": "¹¹⁵In of atom 15", "is": "the most changed metal within 4 Å", "neighbours": "O at 2.07, 2.11, 2.15, 2.18, 2.26 and 2.40 Å; nearest metal In at 3.16 Å", "from_the_defect_Å": 3.19, "in_the_perfect_film": "O at 2.09, 2.15, 2.17, 2.19, 2.22 and 2.25 Å; nearest metal In at 3.16 Å", "moved_from_there_Å": 0.05, "in_the_perfect_film_in_r²SCAN": {"C_Q_MHz": -109, "η": 0.5}, "C_Q_MHz": {"r²SCAN": 195, "LAK": 194, "HSE06": 205}, "η": {"r²SCAN": 0.73, "LAK": 0.73, "HSE06": 0.75}}], "other_atoms_within_4_Å": {"columns": "the atom (and its neighbours), its distance from the defect in Å, C_Q in MHz in the perfect film in r²SCAN, the same here in r²SCAN, LAK and HSE06, and η here in r²SCAN", "rows": ["O 155 (In3) 1.97 4.76 4.62 4.35 4.86 0.39", "In 1 (5 O) 2.54 -97 265 263 279 0.92", "In 7 (6 O) 2.65 -170 -168 -167 -179 0.72", "O 161 (In4) 2.86 -1.75 -1.87 -1.65 -2.02 0.11", "In 12 (6 O, was 5 O) 2.88 258 196 195 205 0.90", "O 111 (In3) 2.91 4.60 4.62 4.18 4.95 0.45", "O 126 (InGa2) 2.92 5.56 5.87 5.54 6.09 0.17", "O 141 (In2Ga) 3.26 4.39 4.38 3.99 4.68 0.68", "O 167 (In4) 3.34 3.39 3.29 3.12 3.44 0.38", "In 10 (5 O) 3.35 203 214 210 225 0.34", "O 134 (In3Ga) 3.40 2.99 3.43 3.17 3.62 0.20", "In 40 (5 O) 3.44 239 199 196 209 0.70", "Ga 54 (4 O) 3.47 -6.0 -9.8 -9.8 -10.2 0.48", "In 24 (6 O) 3.49 -175 188 187 196 0.78", "O 146 (In3Ga) 3.49 1.93 1.96 1.93 1.97 0.56", "Ga 65 (5 O) 3.57 21.2 20.4 20.6 21.1 0.97", "O 178 (In3) 3.64 4.61 4.99 4.57 5.31 0.22", "O 176 (In3Ga) 3.68 -1.63 -1.85 -1.75 -1.91 0.20", "In 13 (5 O) 3.78 307 315 311 330 0.66", "O 131 (In2Ga2) 3.80 3.28 3.32 3.16 3.41 0.35", "O 90 (In3) 3.92 6.67 6.55 6.11 6.80 0.42", "O 78 (In2Ga) 3.92 6.24 6.10 5.70 6.36 0.03"]}, "run_times": ["r²SCAN ground state, with core levels and field gradients, in VASP, 2 runs (180 to 181 atoms): 542 to 853 s each on 16 vCPUs (AMD EPYC, Intel Xeon).", "LAK ground state, with core levels and field gradients, in VASP (181 atoms): 999 s on 16 vCPUs (Intel Xeon).", "HSE06 ground state, with core levels and field gradients, in VASP (181 atoms): 3,188 s on 16 vCPUs (AMD EPYC)."]}